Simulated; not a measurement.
{"material": "amorphous SiO₂/largely crystalline HfO₂ with an oxide layer of 75% Ti and 25% C", "family": "dipole layers between amorphous silica and largely crystalline hafnia", "design": {"dopant": "Ti", "codopant": "C", "share": 25}, "added_cations_1e14_per_cm2": {"C": 1.81, "Ti": 5.44}, "method": "Learned potentials made this structure. NEP89 quenched the two films, and PET-MAD relaxed them, and then, with every mass set to 25 u, melted the middle of the stack at 5000 K, held it at 3200 K for 4.5 ps, cooled it to 1400 K in 9 ps and then to 100 K, and relaxed it. r²SCAN at 500 eV (PAW, Γ point, dipole correction) then relaxed it for up to 12 steps, towards 0.12 eV/Å. Atoms tagged 0 stayed where the potentials put them, and those tagged 2 moved as one body. The undoped stacks' and crystalline oxides' values were calculated beforehand in the DFT code, with the same PAW files. A threshold shift is the vacuum step of a blank, which is the same stack with a layer of HfO₂, less this stack's. In trials with C alone, no chain of bonds joined the silica to the hafnia in 12 of 16 cells. The shift of such a cell is that of two separate faces with the oxide between them, and not of a bonded gate stack. About half of the carbon was free CO₂.", "check_against_measurements": "This method missed its check: for six elements, differences between mean shifts were 0.32 V off, where 0.25 was allowed and predicting no change gives 0.44. That supports a large change's direction, and not its size. The other quantities are unchecked. No measured shift was compared for C. Measured with Ti alone, in other stacks: about +0.25 V for 1 nm of its oxide (Maeng et al., Applied Physics Letters 96, 082905, 2010).", "limits": "There is no silicon channel, gate metal or fixed charge, and the layer was put at the interface by hand. The potentials have no explicit long-range electrostatics. PET-MAD's energies favour large dipoles more than r²SCAN's do, so it probably exaggerates differences between layers. The slab's free faces can set its gap. The melt's height is fixed by an assumed volume for each oxide, which the added thickness mostly repeats.", "note": "This is one small glass. Its step scatters from glass to glass by 0.6 to 1.2 V, depending on the layer, so only the mean of many is a prediction. A state's shares are as the DFT code divides it among the atoms, and another division would give other shares.", "zero_of_the_shifts": "The blank only adds HfO₂ to HfO₂, which should shift nothing, yet its vacuum step lies 0.26 ± 0.05 V from that of the stack with no layer, for an unknown cause. So the zero of these shifts is unsure by about that much, and those from the blank were mostly more negative than the measured ones. This layer's mean shift is negative from the blank and positive from the stack with no layer, so the calculation doesn't show which way it moves a threshold.", "threshold_shift_of_all_cells_V": {"mean": -0.143, "standard_error": 0.059, "cells": 124, "mean_from_the_stack_with_no_layer": 0.131}, "r2SCAN": {"vacuum_step_hafnia_less_silica_eV": -1.147, "slab_gap_eV": 3.363, "highest_filled_state_shares": {"O": 0.95, "Si": 0.0, "Hf": 0.05, "Ti": 0.0, "C": 0.0}, "lowest_empty_state_shares": {"O": 0.2, "Si": 0.0, "Hf": 0.03, "Ti": 0.77, "C": 0.0}, "threshold_shift_V": -0.47, "largest_force_left_eV_per_angstrom": 1.432, "dopants": {"C": {"effective_coordination_number": 2.46, "oxygen_bond_angstrom": 1.229, "share_of_its_oxygens_on_Si": 0.0, "share_of_its_oxygens_on_Hf": 0.6}, "Ti": {"effective_coordination_number": 4.16, "oxygen_bond_angstrom": 1.856, "share_of_its_oxygens_on_Si": 0.19, "share_of_its_oxygens_on_Hf": 0.76}}, "Si_O_Si_bridges": 45, "oxygens_on_one_Si": 6, "O_O_bonds": 0}, "structure_from_the_learned_potentials": {"cell_angstrom": [10.5, 10.5, 29.0], "elements": "O O O O Si O Si O O O O O Si O O Si Si Si O Si Si O O O Si O Si O O Si O O O Si O O O O O Si Si O O Si O O O O O Si Si O O O O O O Si Si O Si O O O Si Si O O Si O O Si O O Hf Hf O O O O O O O O O Hf Hf O Hf O Hf Hf Hf Hf O O Hf O Hf O O O O O O O O Hf Hf O Hf Hf Hf O O O Hf O O O O O O Hf O Hf O O O O O O Hf Hf O O O Hf O O O O Hf Hf O Ti O O O Ti O C Ti Ti O O O O O O O O O Ti O Ti O C", "tags": "101100001101111010111001000011101101111100010001011101000000111001010010112112121122211212111222212212111212222211222221211211111212212111122212111111111111111111111111", "positions_angstrom": [[3.603, 7.736, 10.306], [8.443, 6.073, 7.674], [6.18, 6.094, 11.979], [4.938, 9.634, 11.574], [9.724, 2.888, 8.155], [2.887, 0.908, 7.859], [4.263, 3.494, 6.827], [10.034, 6.24, 5.664], [0.896, 9.495, 9.819], [0.312, 1.002, 11.558], [4.219, 4.968, 6.16], [9.539, 6.626, 10.14], [3.543, 1.738, 9.093], [4.974, 5.385, 9.877], [0.672, 6.194, 12.062], [7.697, 0.242, 5.685], [10.149, 2.422, 11.094], [8.454, 5.959, 6.04], [6.715, 0.915, 11.773], [1.658, 5.01, 11.579], [3.425, 6.324, 13.705], [3.634, 6.554, 8.022], [2.22, 6.694, 5.858], [8.786, 2.712, 11.947], [1.938, 1.7, 6.773], [7.77, 4.581, 5.45], [6.352, 8.117, 5.944], [4.83, 7.526, 5.8], [7.589, 4.981, 9.873], [5.78, 0.14, 10.644], [6.231, 3.5, 11.421], [3.028, 2.708, 6.071], [8.917, 8.834, 8.846], [8.913, 5.53, 9.118], [8.655, 2.882, 6.967], [9.551, 2.089, 9.578], [3.619, 7.709, 12.893], [2.856, 5.108, 12.726], [2.407, 1.418, 10.227], [7.205, 2.473, 12.181], [7.491, 9.409, 8.328], [9.236, 10.458, 5.241], [0.541, 7.594, 7.758], [1.489, 0.162, 10.81], [6.641, 9.567, 5.212], [3.904, 3.24, 8.419], [10.012, 4.357, 8.79], [6.72, 9.818, 9.664], [6.643, 8.289, 7.527], [3.637, 6.261, 9.607], [6.246, 5.019, 10.791], [2.412, 9.752, 11.773], [7.672, 0.173, 7.319], [7.179, 6.865, 15.613], [0.144, 10.117, 7.526], [0.609, 8.67, 5.357], [5.844, 3.1, 6.656], [0.024, 8.908, 8.606], [0.727, 7.261, 6.158], [7.322, 1.73, 5.132], [9.818, 6.986, 11.709], [0.742, 3.64, 11.375], [2.369, 5.386, 10.157], [1.306, 0.767, 5.601], [0.179, 10.134, 5.896], [3.617, 8.677, 11.628], [0.671, 2.4, 7.574], [8.635, 6.619, 12.765], [3.73, 6.478, 6.424], [7.495, 7.1, 5.398], [4.922, 1.169, 9.739], [7.357, 3.101, 6.039], [8.151, 2.66, 17.67], [5.936, 1.835, 19.85], [7.383, 7.08, 23.439], [10.431, 3.606, 16.778], [2.166, 10.17, 18.181], [8.53, 1.831, 23.867], [5.038, 10.048, 14.992], [8.857, 3.582, 22.054], [9.442, 2.32, 15.567], [8.957, 4.961, 16.392], [3.28, 5.327, 23.865], [0.883, 3.578, 21.862], [0.844, 8.83, 23.82], [0.905, 3.408, 19.783], [6.711, 0.142, 14.16], [8.532, 8.829, 23.868], [6.132, 10.377, 19.592], [6.131, 3.583, 21.855], [5.432, 6.168, 16.437], [7.592, 3.314, 15.59], [0.37, 6.663, 19.202], [7.383, 3.581, 23.441], [3.286, 8.834, 23.864], [6.09, 8.832, 23.809], [4.722, 8.833, 22.334], [10.102, 1.836, 20.275], [9.974, 8.831, 22.345], [3.285, 1.831, 23.863], [7.38, 8.681, 20.04], [3.602, 3.581, 22.046], [1.411, 4.335, 15.742], [8.719, 10.309, 14.622], [2.187, 7.328, 19.342], [3.606, 7.081, 22.054], [4.943, 5.764, 20.143], [4.722, 1.833, 22.334], [7.386, 0.079, 23.441], [0.841, 1.832, 23.822], [9.974, 1.832, 22.346], [2.136, 3.579, 23.444], [6.955, 6.56, 19.951], [1.086, 4.835, 18.28], [8.855, 7.084, 22.049], [6.086, 5.332, 23.811], [2.136, 7.081, 23.445], [6.132, 7.079, 21.853], [0.885, 7.084, 21.86], [0.589, 2.257, 18.097], [3.606, 0.083, 22.047], [10.319, 9.0, 19.89], [4.278, 8.07, 16.968], [2.14, 0.08, 23.446], [4.746, 8.844, 20.122], [6.657, 3.335, 18.745], [7.336, 4.688, 14.121], [8.002, 0.176, 18.607], [5.091, 0.023, 17.878], [0.838, 5.335, 23.813], [6.139, 4.232, 16.832], [8.528, 5.333, 23.864], [4.719, 5.33, 22.336], [4.07, 7.23, 19.039], [6.09, 1.834, 23.808], [2.248, 1.908, 20.134], [10.258, 5.136, 20.306], [8.74, 0.594, 16.668], [7.547, 4.72, 19.705], [8.858, 0.081, 22.055], [0.884, 0.08, 21.865], [6.133, 0.08, 21.855], [1.005, 0.487, 19.76], [9.97, 5.334, 22.34], [9.945, 8.571, 12.088], [8.961, 7.006, 16.458], [3.647, 2.181, 16.164], [4.902, 6.05, 14.411], [2.22, 10.09, 15.991], [4.151, 9.792, 16.54], [2.436, 6.633, 14.942], [1.525, 10.212, 17.045], [8.749, 8.942, 18.883], [8.974, 8.682, 13.671], [6.102, 6.89, 18.206], [0.264, 10.377, 17.066], [8.82, 7.01, 18.697], [9.688, 7.615, 14.947], [3.603, 5.724, 17.352], [8.617, 8.894, 16.994], [6.985, 1.184, 15.931], [4.124, 3.062, 18.251], [6.917, 2.24, 13.764], [1.923, 5.875, 16.518], [0.417, 6.922, 17.121], [6.975, 6.322, 13.623], [7.154, 8.701, 13.467], [3.881, 2.623, 17.205]]}, "structure_after_r2SCAN": {"cell_angstrom": [10.5, 10.5, 29.0], "elements": "O O O O Si O Si O O O O O Si O O Si Si Si O Si Si O O O Si O Si O O Si O O O Si O O O O O Si Si O O Si O O O O O Si Si O O O O O O Si Si O Si O O O Si Si O O Si O O Si O O Hf Hf O O O O O O O O O Hf Hf O Hf O Hf Hf Hf Hf O O Hf O Hf O O O O O O O O Hf Hf O Hf Hf Hf O O O Hf O O O O O O Hf O Hf O O O O O O Hf Hf O O O Hf O O O O Hf Hf O Ti O O O Ti O C Ti Ti O O O O O O O O O Ti O Ti O C", "tags": "101100001101111010111001000011101101111100010001011101000000111001010010112112121122211212111222212212111212222211222221211211111212212111122212111111111111111111111111", "positions_angstrom": [[3.541, 7.673, 10.3], [8.443, 6.073, 7.674], [6.215, 6.076, 11.903], [4.921, 9.567, 11.541], [9.724, 2.888, 8.155], [2.887, 0.908, 7.859], [4.263, 3.494, 6.827], [10.034, 6.24, 5.664], [0.897, 9.489, 9.816], [0.285, 0.973, 11.549], [4.219, 4.968, 6.16], [9.505, 6.603, 10.112], [3.529, 1.74, 9.095], [4.947, 5.326, 9.87], [0.735, 6.182, 11.97], [7.697, 0.242, 5.685], [10.085, 2.381, 11.101], [8.454, 5.959, 6.04], [6.724, 0.856, 11.689], [1.643, 4.942, 11.49], [3.422, 6.222, 13.579], [3.634, 6.554, 8.022], [2.22, 6.694, 5.858], [8.731, 2.637, 11.984], [1.938, 1.7, 6.773], [7.77, 4.581, 5.45], [6.352, 8.117, 5.944], [4.83, 7.526, 5.8], [7.563, 4.89, 9.819], [5.748, 0.095, 10.621], [6.205, 3.454, 11.441], [3.028, 2.708, 6.071], [8.917, 8.843, 8.849], [8.885, 5.498, 9.109], [8.655, 2.882, 6.967], [9.511, 2.084, 9.571], [3.588, 7.661, 12.867], [2.872, 5.012, 12.595], [2.384, 1.418, 10.222], [7.141, 2.384, 12.204], [7.491, 9.409, 8.328], [9.236, 10.458, 5.241], [0.541, 7.594, 7.758], [1.48, 0.155, 10.809], [6.641, 9.567, 5.212], [3.904, 3.24, 8.419], [10.012, 4.357, 8.79], [6.675, 9.772, 9.637], [6.643, 8.289, 7.527], [3.615, 6.207, 9.59], [6.235, 4.953, 10.761], [2.404, 9.735, 11.762], [7.672, 0.173, 7.319], [7.178, 6.695, 15.507], [0.144, 10.117, 7.526], [0.609, 8.67, 5.357], [5.844, 3.1, 6.656], [0.024, 8.908, 8.606], [0.727, 7.261, 6.158], [7.322, 1.73, 5.132], [9.816, 6.883, 11.686], [0.677, 3.605, 11.352], [2.338, 5.298, 10.056], [1.306, 0.767, 5.601], [0.179, 10.134, 5.896], [3.586, 8.632, 11.605], [0.671, 2.4, 7.574], [8.7, 6.277, 12.685], [3.73, 6.478, 6.424], [7.495, 7.1, 5.398], [4.891, 1.143, 9.735], [7.357, 3.101, 6.039], [7.646, 2.324, 17.674], [5.602, 1.285, 19.798], [7.452, 6.434, 23.149], [10.317, 3.549, 16.419], [2.418, 9.418, 17.997], [8.599, 1.185, 23.577], [4.966, 9.771, 14.875], [8.926, 2.936, 21.764], [9.184, 2.233, 15.421], [8.774, 4.715, 16.319], [3.349, 4.681, 23.575], [0.952, 2.932, 21.572], [0.912, 8.184, 23.53], [0.698, 2.78, 19.391], [6.694, -0.073, 14.188], [8.601, 8.183, 23.578], [6.105, 9.9, 19.375], [6.2, 2.937, 21.565], [5.433, 5.896, 16.226], [7.335, 3.091, 15.602], [0.385, 6.147, 19.023], [7.452, 2.935, 23.151], [3.355, 8.188, 23.574], [6.159, 8.186, 23.519], [4.791, 8.187, 22.044], [10.194, 1.028, 19.964], [10.043, 8.185, 22.055], [3.354, 1.185, 23.573], [7.436, 8.242, 19.862], [3.671, 2.935, 21.756], [1.408, 4.115, 15.402], [8.827, 10.212, 14.646], [2.2, 6.826, 19.114], [3.675, 6.435, 21.764], [5.019, 4.953, 19.816], [4.791, 1.187, 22.044], [7.454, -0.567, 23.151], [0.91, 1.186, 23.532], [10.042, 1.186, 22.056], [2.204, 2.933, 23.154], [7.117, 6.131, 19.69], [1.104, 4.292, 18.008], [8.924, 6.438, 21.759], [6.154, 4.686, 23.521], [2.204, 6.435, 23.155], [6.201, 6.433, 21.563], [0.953, 6.438, 21.57], [-0.17, 2.041, 17.69], [3.674, -0.562, 21.757], [10.406, 8.371, 19.755], [4.305, 7.655, 16.8], [2.209, -0.566, 23.156], [4.797, 8.24, 19.884], [6.294, 3.073, 18.913], [7.196, 4.492, 14.108], [7.981, -0.176, 18.574], [5.078, -0.41, 17.674], [0.907, 4.689, 23.523], [5.95, 4.01, 16.803], [8.597, 4.688, 23.574], [4.788, 4.684, 22.046], [4.091, 6.578, 18.902], [6.158, 1.188, 23.518], [2.162, 1.402, 19.458], [10.274, 4.552, 20.03], [8.763, 0.636, 16.786], [7.634, 4.273, 19.618], [8.927, -0.565, 21.765], [0.953, -0.566, 21.575], [6.202, -0.566, 21.564], [1.175, -0.255, 19.55], [10.038, 4.688, 22.05], [9.898, 8.454, 12.09], [8.905, 6.766, 16.344], [3.27, 1.553, 16.308], [4.873, 5.889, 14.252], [1.936, 9.581, 15.86], [4.075, 9.365, 16.403], [2.418, 6.49, 14.819], [1.529, 9.664, 17.041], [8.812, 8.608, 18.757], [9.069, 8.638, 13.749], [6.106, 6.493, 18.065], [0.34, 10.063, 17.495], [8.863, 6.614, 18.532], [9.71, 7.363, 14.865], [3.605, 5.35, 17.165], [8.664, 8.576, 16.924], [6.954, 0.82, 15.929], [4.071, 2.747, 18.128], [6.768, 2.038, 13.761], [1.962, 5.574, 16.298], [0.406, 6.446, 16.957], [7.065, 6.153, 13.53], [7.268, 8.527, 13.497], [3.668, 2.117, 17.233]]}, "run_times": ["melt and quench of 2 cells with the learned potential PET-MAD, 64 runs (168 atoms): 2,254 to 6,858 s each on 4 vCPUs (AMD EPYC, Intel Xeon).", "r²SCAN relaxation, 124 runs (168 atoms): 97 to 1,110 s each on 16 vCPUs (AMD EPYC, Intel Xeon).", "HSE06 single point, 4 runs (168 atoms): 434 to 783 s each on 16 vCPUs (AMD EPYC, Intel Xeon)."]}